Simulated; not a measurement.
{"formula": "Dy2TiO5", "space_group": "Pnma", "property": "effective masses", "method": {"name": "r²SCAN without spin–orbit coupling or phonons, as the bare bands' conductivity masses, averaged over each edge's carriers at 300 K", "program": "Our DFT code and BoltzTraP2 26.3.1", "known_error": "We have no test with 4f electrons in the core, and in our tests against HSE06 with spin–orbit coupling, r²SCAN's mean masses were 8% off for the electrons of 12 semiconductors and 13% off for the holes of nine, which were mostly too light."}, "notes": ["A carrier's mass is the harmonic mean over directions.", "The distance to the next band is the least at one k-point, among the states within 0.1 eV of the edge.", "Real 4f levels, which are left out, can lie within the gap, and then take the place of a band edge.", "Values are capped at 50 mₑ. A heavier mass is only rough, and the interpolation's noise can make it far too light.", "Coordinates of k are in the reciprocal axes of the conventional cell.", "The remaining notes are on the crystal's structure and ground state.", "Dy is calculated as trivalent, with its 4f electrons held in the core, so their moment and levels are left out. Its PAW file is pslibrary's, regenerated with an added f projector that was set by agreement with VASP.", "The gap in r²SCAN is usually too narrow, but the 4f levels that are left out, above all Pr's and Tb's, can really lie inside a wide gap, and make the real one narrower still."], "caution": "The crystal's structure or ground state is in some doubt; see the notes after the results.", "structure": {"cell": {"a": 10.326, "b": 3.681, "c": 11.233}, "sites": [["Dy", "4c", 0.1159, 0.25, 0.2237], ["Dy", "4c", 0.1364, 0.25, 0.5559], ["Ti", "4c", 0.1734, 0.25, 0.8809], ["O", "4c", 0.006, 0.25, 0.846], ["O", "4c", 0.2242, 0.25, 0.043], ["O", "4c", 0.2557, 0.25, 0.7297], ["O", "4c", 0.264, 0.25, 0.3836], ["O", "4c", 0.4937, 0.25, 0.105]], "relaxed_in": "r²SCAN", "starting_structure": "a calculated one from the Materials Project"}, "values": {"electron_mass_mₑ": 2.5, "electron_masses_by_direction_mₑ": {"along b": 1.6, "along c": 1.8, "along a": "over 50"}, "electron_density_of_states_mass_mₑ": 5.0, "effective_density_of_conduction_states_at_300_K_per_cm3": 2.8e+20, "conduction_bottom_at": "Γ", "distance_to_the_next_conduction_band_eV": 0.0, "hole_mass_mₑ": 2.1, "hole_masses_by_direction_mₑ": {"along b": 1.4, "along c": 1.4, "along a": "over 50"}, "hole_density_of_states_mass_mₑ": 6.7, "effective_density_of_valence_states_at_300_K_per_cm3": 4.4e+20, "valence_top_at": "near k = (0.37, 0.36, 0)", "distance_to_the_next_valence_band_eV": 0.0}, "ground_state": {"method": "r²SCAN", "program": "our DFT code", "energy_above_hull_meV_per_atom": 0, "magnetic_order_without_4f_moments": "none"}, "notes_on_the_results": {"notes": ["Electrons, whose edge lies at Γ: 1.58 mₑ along b, 1.80 along c and 320 along a, with a harmonic mean of 2.52. Their density-of-states mass, with all bands and valleys, is 4.95 mₑ. At the edge's own wavevector, the next band lies 0.01 eV higher. Among the states within 0.1 eV of the edge, that vertical distance falls to zero.", "Holes, whose edge lies at a point near k = (0.37, 0.36, 0): 1.42 mₑ along b, 1.44 along c and 61 along a, with a harmonic mean of 2.12. Their density-of-states mass, with all bands and valleys, is 6.71 mₑ. At the edge's own wavevector, the next band lies 0.01 eV lower. Among the states within 0.1 eV of the edge, that vertical distance falls to zero.", "The remaining notes are on the crystal's structure and ground state.", "Learned potentials relaxed some other structures of this formula and put them higher, and DFT didn't calculate them, so one may still be lower."]}, "run_times": {"this_property": ["Our DFT code, r²SCAN single point with band energies, 6 runs (32 atoms, 24 k-points): from 12 s (bands at 32 k-points) to 50 s (bands at 320 k-points) on 16 vCPUs (AMD EPYC), summing to 3.2 min.", "Our DFT code, r²SCAN single point with band energies (32 atoms, 24 k-points, bands at 2 k-points): 21 s on 4 vCPUs (AMD EPYC).", "BoltzTraP2, band interpolation and Boltzmann transport (32 atoms, 13 bands, 505 irreducible k-points): 12 s on 4 vCPUs (Intel Xeon).", "Together these used 53 vCPU-minutes."]}}